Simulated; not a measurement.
{"step": "Ru(CO)2* → Ru(CO)* + CO*", "face": "RuAl(100)", "about": "Part of a network of reactions for the thermal atomic layer deposition of RuAl on itself. The slab was cut from the crystal at rev-vdW-DF2's lattice (a = 2.993 Å), and is 8.8 Å thick, with its lowest 57% of atoms held and Al outermost. In rev-vdW-DF2 it had the lowest surface energy of 8 endings of 5 low-index faces that aren't polar, each in its smallest cell, at chemical potentials midway between those of the film's equilibria with its two neighbouring solids. In rev-vdW-DF2's tests of this slab with Cl, CO and an adatom, a finer k-mesh than the energies' moved an energy of adsorption by up to 0.02 eV (0.9%), a wider cell (where the site was the same) by 0.02 eV (0.9%), and more held layers by 0.02 eV (1.2%), where the percentages are of those energies' mean size.", "method": "Plane-wave PAW DFT in our DFT code. rev-vdW-DF2 made the structures and vibrations, from starts that learned potentials proposed, and r²SCAN+rVV10, optB88-vdW and RPBE are single points on those structures. optB88-vdW is close kin to rev-vdW-DF2, so their agreement shows little, and RPBE has no dispersion, so it binds large fragments too weakly. A star marks what is adsorbed. Each fragment is alone in its cell on a clean face, where a film that grows is crowded and rough. Energies are electronic, with no zero-point energy unless they say so. The slab is Al48Ru36, with its lowest 48 atoms held, in a cell of 1.07 nm² by 27.5 Å, with a dipole correction. Its k-mesh is 2×2 shifted for structures and 3×3 for energies, which are extrapolated from a Gaussian smearing of 0.2 eV. Each energy had a search for lower electronic states. rev-vdW-DF2's also tested for a magnet, and the other methods have spin only where it found one. Wavenumbers are with the slab held still, so by the reduced mass the stretch of a bond to one of its atoms is too low, by up to about half where that atom is much the lighter. Reactants and products are each at their lowest found, and apart, from runs that aren't among those timed here. Atoms count as bonded within 1.22 times the sum of their covalent radii plus 0.1 Å, and hollows of different stacking aren't told apart.", "search": "The learned potential PET-MAD began 18 scans and 40 guesses with the bonds half made, and refined the lowest, which it also tried at 24 other places. Another learned potential climbed from 32 copies of the lowest tops. DFT tried 2 of the lowest paths, and a lower one may exist. Moves between sites and conformers are taken to be faster than the step. One calculator jumped between all these structures, which is the likely cause of any warning on its trajectory's energy.", "known_errors": ["Against 15 barriers of small molecules on Ru, Rh, Ir and NiAl, derived from measurements (three are those of functionals that match molecular beams, one of them RPBE), the mean absolute error was 0.41 eV (46% of the mean size) in rev-vdW-DF2, 0.50 (55%) in r²SCAN+rVV10, 0.35 (39%) in optB88-vdW and 0.16 (18%) in RPBE. On average rev-vdW-DF2 put the 7 from the gas 0.56 eV (77%) too low, the 5 splittings on the surface 0.29 eV (31%) too low and the 3 recombinations 0.28 eV (22%) too high. In rev-vdW-DF2, 29 differences between them of over 0.2 eV (0.87 on average) were 58% off, and 86% had the right sign. So rev-vdW-DF2 missed our pass mark (0.2 eV and 25%, with differences under 50% off and 85% right in sign). RPBE met it. Trends between faces are barely tested. No measured case had a halogen, a precursor or a large ligand, or was on Mo or a silicide.", "In all 26 whole reactions that were checked against tabulated enthalpies (of metal halides, carbonyls and RuO₄), all four methods put the way from the gaseous precursor to the film too far uphill, by a mean 1.6 to 1.9 eV a molecule (47% to 57% of the mean size). Their spread doesn't show this error, and how it's shared among the steps is unknown.", "A random 162 steps were searched again on PET-MAD alone, about three times as hard and from another seed. In rev-vdW-DF2 its top was over 0.1 eV lower (about 14% of a typical barrier) in 24, and that much higher in 11. Only 10 of the lower ones were converged saddles that lead to the products, and those were at most 0.5 eV lower.", "As a test of the program alone, VASP made r²SCAN+rVV10 single points on the same structures for 1099 steps of smaller fragments without spin. Its barriers differed from our DFT code's by a mean 0.004 eV (0.6% of their mean size), and by at most 0.03."], "outcome": "The top is a saddle that was converged on DFT's forces, with a negative curvature along its mode. DFT relaxations from its two sides gave the structures before and after it. Those could stop at 0.05 eV/Å, so either may be a shelf and no true minimum.", "top_above_the_reactants_eV": {"rev-vdW-DF2": 2.0, "r²SCAN+rVV10": 2.22, "optB88-vdW": 1.98, "RPBE": 2.21, "range": "0.24 eV, 11% of their mean size (0.24 eV without RPBE)"}, "reaction_energy_eV": {"rev-vdW-DF2": 1.45, "r²SCAN+rVV10": 1.65, "optB88-vdW": 1.36, "RPBE": 1.35, "range": "0.30 eV, 21% of their mean size (0.29 eV without RPBE)", "signs": "agree"}, "rates": {"about": "By transition-state theory, at kT/h over the highest in free energy of the top and the two sides, with no tunnelling, diffusion or count of equivalent paths. Where two fragments meet, a constant is per site, and is to be multiplied by both coverages. The adsorbate's atoms vibrate harmonically on a rigid slab, with imaginary modes and those under 50 cm⁻¹ raised to that, which understates the entropy of what is loosely bound.", "°C": [200, 300, 400], "forward": {"rev-vdW-DF2_zero_point_change_to_the_top_eV": -0.06, "rev-vdW-DF2_prefactor_over_the_top_at_300_°C_per_s": "1.0e+12", "log10_rate_constant_per_s": {"rev-vdW-DF2": [-8.7, -5.1, -2.5], "r²SCAN+rVV10": [-11.1, -7.0, -4.2], "optB88-vdW": [-8.6, -5.0, -2.4], "RPBE": [-11.0, -7.0, -4.1], "range": [2.5, 2.0, 1.8], "range_without_RPBE": [2.5, 2.0, 1.8]}}, "backward": {"rev-vdW-DF2_zero_point_change_to_the_top_eV": -0.03, "rev-vdW-DF2_prefactor_over_the_top_at_300_°C_per_s": "3.3e+11", "log10_rate_constant_per_s": {"rev-vdW-DF2": [6.0, 6.9, 7.6], "r²SCAN+rVV10": [5.8, 6.8, 7.5], "optB88-vdW": [5.3, 6.3, 7.1], "RPBE": [2.6, 4.2, 5.2], "range": [3.4, 2.7, 2.4], "range_without_RPBE": [0.7, 0.6, 0.5]}}}, "in_rev-vdW-DF2": {"apart": {"Ru(CO)2*": "Ru to 4 Al and 1 Ru", "Ru(CO)*": "Ru to 4 Al and 1 Ru", "CO*": "C to 1 Al"}, "along_the_path": {"before": {"eV_against_the_top_on_the_structures_mesh": -0.98, "parting_Ru1–C2_Å": 1.93, "bonded": "Ru to 4 Al and 2 Ru; C to 2 Al and 1 Ru; O to 1 Al"}, "top": {"eV_against_the_top_on_the_structures_mesh": 0.0, "parting_Ru1–C2_Å": 3.4, "bonded": "Ru to 4 Al and 1 Ru; C to 3 Al and 1 Ru; O to 1 Al"}, "after": {"eV_against_the_top_on_the_structures_mesh": -0.06, "parting_Ru1–C2_Å": 3.83, "bonded": "Ru to 4 Al and 1 Ru; C to 2 Al and 1 Ru; O to 1 Al"}}, "at_the_top": {"bonds_to_the_slab_Å": {"Ru1–Al(s)": [2.46, 2.48, 2.49, 2.51], "Ru1–Ru(s)": [2.93], "C2–Ru(s)": [2.03], "C2–Al(s)": [2.06, 2.24, 2.35], "O3–Al(s)": [1.88]}, "own_bonds_Å": {"C2–O3": 1.32, "Ru1–C4": 1.9, "C4–O5": 1.16}, "bader_charge_e": -3.46, "bader_charges_e": {"Ru1": -1.5, "C2": -0.41, "O3": -1.27, "C4": 0.82, "O5": -1.11}, "work_function_eV": {"clean": 3.36, "with_it": 4.82}, "d_band_centre_of_the_bonded_atoms_when_clean_eV": -1.24, "largest_move_of_a_slab_atom_Å": 0.21, "wavenumbers_cm-1": "75i 31 33 126 133 155 185 325 383 390 396 433 469 1130 1940", "structure_Å": "Ru1 0.00 0.00 1.53; C2 -1.74 -2.83 0.84; O3 -2.76 -2.68 1.66; C4 0.01 0.06 3.43; O5 0.00 0.12 4.59; Ru(s) -0.04 -0.06 -1.39; Al(s) -2.05 -0.33 0.12; Al(s) 0.39 -2.07 0.21; Al(s) -0.43 1.99 0.11; Al(s) 1.98 0.39 0.12; Ru(s) -1.70 -2.51 -1.16; Al(s) -3.87 -2.88 0.15; Al(s) -1.17 -4.67 0.12"}}, "run_times": ["a search for a fragment's poses with the learned potential PET-MAD (89 atoms): 590 s on 16 vCPUs (AMD EPYC).", "a search for a step's saddles with the learned potential PET-MAD (89 atoms): 1,935 s on 16 vCPUs (AMD EPYC).", "rev-vdW-DF2 search for a saddle and its ends in our DFT code, with the learned potential PET-MAD choosing the steps, 2 runs (89 atoms): 298 to 650 s each on 16 vCPUs (AMD EPYC).", "rev-vdW-DF2 relaxation of a slab in our DFT code (84 atoms): 28 s on 16 vCPUs (AMD EPYC).", "rev-vdW-DF2 single point on a slab in our DFT code, with a search for lower electronic states, 3 runs (84 to 89 atoms): 16 to 295 s each on 16 vCPUs (AMD EPYC).", "r²SCAN+rVV10 single point on a slab in our DFT code, with a search for lower electronic states, 2 runs (84 to 89 atoms): 105 to 167 s each on 16 vCPUs (AMD EPYC).", "optB88-vdW single point on a slab in our DFT code, with a search for lower electronic states, 2 runs (84 to 89 atoms): 30 to 76 s each on 16 vCPUs (AMD EPYC).", "RPBE single point on a slab in our DFT code, with a search for lower electronic states, 2 runs (84 to 89 atoms): 25 to 50 s each on 16 vCPUs (AMD EPYC).", "searches for saddles and their ends with a learned potential, and not DFT (89 atoms): 46 s on one shared H100.", "rev-vdW-DF2 force constants of an adsorbate by finite differences in our DFT code (89 atoms): 587 s on 16 vCPUs (AMD EPYC)."]}